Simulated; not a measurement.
{"molecule": "GeH3(NiPr2)", "what": "How (diisopropylamino)germane ionises, takes up an electron and breaks into ions, in the gas", "formula": "C6H17GeN", "ligands": {"NiPr2": "diisopropylamido"}, "about": "Each species is calculated as one molecule in vacuum, in its lowest form found. Molecules are chosen to fill series, and some have never been made.", "series": ["The ions of MH3(NiPr2), in the gas", "The ions of Ge(NiPr2)X3, in the gas", "The ions of GeH3X, in the gas", "Ions by the loss of H from MH3(NiPr2), in the gas", "Ions by the loss of X from Ge(NiPr2)X3, in the gas", "Ions by the loss of H from GeH3X, in the gas", "Ions by the loss of NiPr2 from MH3(NiPr2), in the gas", "Ions by the loss of NiPr2 from Ge(NiPr2)X3, in the gas", "Ions by the loss of X from GeH3X, in the gas"], "method": {"program": "PySCF 2.15.1, with density fitting. Our own code converges most of its orbitals, by direct minimisation, moves the atoms, and does some of its sums in a faster order.", "structures": "Relaxed in ωB97X-D3(BJ) and def2-TZVP (def2-SVP on C and H past 12 atoms), with core potentials beyond Kr, and with diffuse s and p functions for an anion. Differences of its forces gave the harmonic vibrations. Hirshfeld's charges and spins rest on spherical, spin-restricted Hartree–Fock atoms in their ground configurations, with fractional fillings.", "search": "A neutral's shapes, conformers and spins were searched with the learned potential OrbMol-v2, and then with DFT. Each ion was relaxed in its likely spins, first in def2-SVP, from the neutral's structure, from forms that the potential proposed and, with up to 8 atoms, from stretched and bent ones. NiPr2⁺ also started with a hydrogen moved on to the radical's N, O or S. An ion is given in the lowest form that any start reached, even if its bonds changed. Other isomers weren't searched for, and may lie lower.", "energies": "Differences of single points on those structures, with all electrons and scalar relativity (X2C), in x2c-TZVPPall with diffuse s, p and d functions (on H, x2c-TZVPall with a diffuse s). Each electronic state is the lowest found in ωB97X-D3(BJ), and the other methods start from it. Open shells are unrestricted, and so is a singlet where that was found to lower it. The main method is ωB97M-V, whose VV10 term is added after convergence, and B2GP-PLYP is a double hybrid. Each species has the spin that is lowest in ωB97M-V, unless all three other functionals put another lower. PBE0, and r²SCAN more so, tend to spread a hole or an extra electron too widely, which makes such ions too stable. An anion counts only if it holds its electron, in ωB97M-V and at its own structure, since the energy of one that doesn't depends on the basis.", "shared_terms": "Every method's value includes the same spin–orbit shift, from two-component X2C with Boettger's screening, in a split-valence basis, with 30% exact and 70% non-collinear Slater exchange, whose spin part is scaled where a transition metal's spin would otherwise change. In tests that scaling itself lowered a state by up to 0.14 eV (2% of an ionisation energy), and which states had it isn't recorded. The shift can also miss much of a degenerate level's lowering, which matters most in small radicals of heavy metals. Adiabatic values and thresholds are for 0 K, with the same unscaled zero-point energies. Vertical ones have none. An affinity is positive where the anion lies below the neutral.", "neutrals_whose_search_was_refined_in_PBE0-D3(BJ)_in_dft": ["GeH3(NiPr2)", "GeH3", "NiPr2"]}, "checks_against_measurements": ["On 58 measured vertical ionisation energies of main-group molecules (all closed-shell, and mostly halides, hydrides and organics), ωB97M-V is off by a mean of 0.14 eV (1.3%), which passes the limit of 3% that was set beforehand, as do its trends. It had no case like this one, so this counts as unchecked.", "On 34 measured adiabatic ionisation energies of main-group molecules (mostly small hydrides, halides and alkyls, and none of Ga, In, Sn or Zn), ωB97M-V is off by a mean of 0.16 eV (1.6%), which passes the limit of 3% that was set beforehand, as do its trends. It had no case like this one, so this counts as unchecked.", "On 16 measured thresholds of dissociative ionisation (of halomethanes, three hydrides and three carbonyls), ωB97M-V is off by a mean of 0.25 eV (2.1%), which passes the limit of 3% that was set beforehand, as do its trends. It had no case like this one, so this counts as unchecked.", "Vertical affinities and the other thresholds have no check of their own."], "check_of_the_search": "120 of these molecules, of up to 25 atoms, were drawn at random and calculated again from other starts, with twice the search. Of 63 main-group ones, 59 kept their ionisation energies and adiabatic affinity within 0.05 eV (about 0.5% of an ionisation energy), and in 1 a value changed by over 0.2 eV or only one search found the ion. Of 57 with a transition metal, 54 kept their ionisation energies and adiabatic affinity within 0.05 eV (about 0.5% of an ionisation energy), and in none a value changed by over 0.2 eV or only one search found the ion.", "check_in_a_second_code": "Psi4 1.11 repeated ωB97M-V's single points for 56 small molecules drawn at random, from its own first guess and with no search for the electronic state. Of 99 adiabatic ionisation energies and affinities, 88 agree within 0.02 eV (about 0.2% of an ionisation energy, or 1% of an affinity), and 9 differ by over 0.1 eV. In 8 of those Psi4's total energies are the higher, as they would be if it stopped in a higher state. The median difference is 0.3 meV. ", "ionisation": {"vertical_ionisation_energy": {"eV": {"ωB97M-V": 7.77, "PBE0-D3(BJ)": 7.57, "r²SCAN-D4": 7.48, "B2GP-PLYP-D3(BJ)": 7.74}, "agreement": "They agree on its sign, and span 0.29 eV (4% of ωB97M-V's).", "of_which_eV": {"spin–orbit": 0.0}}, "adiabatic_ionisation_energy": {"eV": {"ωB97M-V": 7.34, "PBE0-D3(BJ)": 7.17, "r²SCAN-D4": 7.09, "B2GP-PLYP-D3(BJ)": 7.31}, "agreement": "They agree on its sign, and span 0.25 eV (3% of ωB97M-V's).", "of_which_eV": {"zero-point": 0.01, "spin–orbit": 0.0}}, "the_ion's_relaxation_from_the_neutral's_structure_in_ωB97M-V_eV": -0.43, "the_orbital_that_is_emptied_in_ωB97M-V": {"percent_on": {"N 2p": 71, "C 2p": 14, "H 1s": 9}, "rms_radius_Å": 1.7, "without_that_electron_it_is_a": "doublet"}}, "attachment": {"notes": ["At the neutral's structure, GeH3(NiPr2)⁻ isn't bound in these calculations, so no vertical affinity is given.", "No form of GeH3(NiPr2)⁻ was found that holds its electron and lies less than 1 eV above GeH3(NiPr2), in ωB97X-D3(BJ) and without zero-point energy."]}, "breaking": {"a_threshold_is": "The least energy that an electron has to bring, for two parts at rest in their lowest forms. An ion can appear later than that, since no barrier or rate of breaking is calculated, and attachment happens only at the molecule's resonances, which aren't calculated either. A negative threshold means that the step gives out energy. To break a bond into neutrals or an ion pair, an electron usually has to excite the molecule first, which can take several eV more than the energy given. Only the breaks that are listed were calculated, and another, such as one within a ligand or the loss of H2 or HX, may need less.", "breaks": [{"parts": [{"species": "GeH2(NiPr2)", "name": "(diisopropylamido)dihydridogermanium", "spins": {"GeH2(NiPr2)": "doublet", "GeH2(NiPr2)⁺": "singlet", "GeH2(NiPr2)⁻": "singlet"}, "in_ωB97M-V_eV": {"adiabatic ionisation energy": 6.18, "adiabatic electron affinity": 1.53}}, {"species": "H", "name": "hydrogen atom", "spins": {"H": "doublet", "H⁺": "singlet", "H⁻": "singlet"}, "in_ωB97M-V_eV": {"adiabatic ionisation energy": 13.45, "adiabatic electron affinity": 0.76}}], "thresholds": [{"bond dissociation energy at 0 K": "GeH3(NiPr2) → GeH2(NiPr2) + H", "eV": {"ωB97M-V": 3.31, "PBE0-D3(BJ)": 3.17, "r²SCAN-D4": 3.15, "B2GP-PLYP-D3(BJ)": 3.25}, "agreement": "They agree on its sign, and span 0.16 eV (5% of ωB97M-V's).", "of_which_eV": {"zero-point": -0.25, "spin–orbit": 0.0}}, {"dissociative ionisation": "e⁻ + GeH3(NiPr2) → GeH2(NiPr2)⁺ + H + 2 e⁻", "eV": {"ωB97M-V": 9.49, "PBE0-D3(BJ)": 9.37, "r²SCAN-D4": 9.42, "B2GP-PLYP-D3(BJ)": 9.32}, "agreement": "They agree on its sign, and span 0.17 eV (2% of ωB97M-V's).", "of_which_eV": {"zero-point": -0.19, "spin–orbit": 0.0}, "dissociation_energy_of_GeH3(NiPr2)⁺_into_these_in_ωB97M-V_eV": 2.15}, {"dissociative ionisation": "e⁻ + GeH3(NiPr2) → GeH2(NiPr2) + H⁺ + 2 e⁻", "eV": {"ωB97M-V": 16.76, "PBE0-D3(BJ)": 16.8, "r²SCAN-D4": 16.75, "B2GP-PLYP-D3(BJ)": 16.83}, "agreement": "They agree on its sign, and span 0.08 eV (0% of ωB97M-V's).", "of_which_eV": {"zero-point": -0.25, "spin–orbit": 0.0}, "dissociation_energy_of_GeH3(NiPr2)⁺_into_these_in_ωB97M-V_eV": 9.42}, {"dissociative attachment": "e⁻ + GeH3(NiPr2) → GeH2(NiPr2)⁻ + H", "eV": {"ωB97M-V": 1.78, "PBE0-D3(BJ)": 1.77, "r²SCAN-D4": 1.75, "B2GP-PLYP-D3(BJ)": 1.85}, "agreement": "They agree on its sign, and span 0.10 eV (6% of ωB97M-V's).", "of_which_eV": {"zero-point": -0.33, "spin–orbit": 0.0}}, {"dissociative attachment": "e⁻ + GeH3(NiPr2) → GeH2(NiPr2) + H⁻", "eV": {"ωB97M-V": 2.55, "PBE0-D3(BJ)": 2.58, "r²SCAN-D4": 2.47, "B2GP-PLYP-D3(BJ)": 2.74}, "agreement": "They agree on its sign, and span 0.27 eV (11% of ωB97M-V's).", "of_which_eV": {"zero-point": -0.25, "spin–orbit": 0.0}}, {"ion pair": "e⁻ + GeH3(NiPr2) → GeH2(NiPr2)⁺ + H⁻ + e⁻", "eV": {"ωB97M-V": 8.73, "PBE0-D3(BJ)": 8.79, "r²SCAN-D4": 8.74, "B2GP-PLYP-D3(BJ)": 8.81}, "agreement": "They agree on its sign, and span 0.08 eV (1% of ωB97M-V's).", "of_which_eV": {"zero-point": -0.19, "spin–orbit": 0.0}}]}, {"parts": [{"species": "GeH3", "name": "germyl radical", "spins": {"GeH3": "doublet", "GeH3⁺": "singlet", "GeH3⁻": "singlet"}, "in_ωB97M-V_eV": {"adiabatic ionisation energy": 7.9, "adiabatic electron affinity": 1.63}}, {"species": "NiPr2", "name": "diisopropylaminyl radical", "spins": {"NiPr2": "doublet", "NiPr2⁺": "singlet", "NiPr2⁻": "singlet"}, "in_ωB97M-V_eV": {"adiabatic ionisation energy, to NiPr2⁺ (rearranged)": 4.59, "adiabatic electron affinity": 0.74}, "notes": ["NiPr2⁺ has 1 stretched or broken C–H bond (1.97 Å) and 1 new N–H contact at a bonding distance (1.02 Å).", "In the search's def2-SVP, the lowest form with the neutral's bonds is a triplet 3.8 eV higher, which may not be a minimum."]}], "thresholds": [{"bond dissociation energy at 0 K": "GeH3(NiPr2) → GeH3 + NiPr2", "eV": {"ωB97M-V": 2.91, "PBE0-D3(BJ)": 2.79, "r²SCAN-D4": 2.62, "B2GP-PLYP-D3(BJ)": 3.0}, "agreement": "They agree on its sign, and span 0.38 eV (13% of ωB97M-V's).", "of_which_eV": {"zero-point": -0.19, "spin–orbit": 0.0}}, {"dissociative ionisation": "e⁻ + GeH3(NiPr2) → GeH3⁺ + NiPr2 + 2 e⁻", "eV": {"ωB97M-V": 10.81, "PBE0-D3(BJ)": 10.8, "r²SCAN-D4": 10.77, "B2GP-PLYP-D3(BJ)": 10.9}, "agreement": "They agree on its sign, and span 0.13 eV (1% of ωB97M-V's).", "of_which_eV": {"zero-point": -0.16, "spin–orbit": 0.0}, "dissociation_energy_of_GeH3(NiPr2)⁺_into_these_in_ωB97M-V_eV": 3.47}, {"dissociative ionisation": "e⁻ + GeH3(NiPr2) → GeH3 + NiPr2⁺ (rearranged) + 2 e⁻", "eV": {"ωB97M-V": 7.51, "PBE0-D3(BJ)": 7.43, "r²SCAN-D4": 7.36, "B2GP-PLYP-D3(BJ)": 7.59}, "agreement": "They agree on its sign, and span 0.23 eV (3% of ωB97M-V's).", "of_which_eV": {"zero-point": -0.1, "spin–orbit": 0.0}, "dissociation_energy_of_GeH3(NiPr2)⁺_into_these_in_ωB97M-V_eV": 0.16}, {"dissociative attachment": "e⁻ + GeH3(NiPr2) → GeH3⁻ + NiPr2", "eV": {"ωB97M-V": 1.28, "PBE0-D3(BJ)": 1.21, "r²SCAN-D4": 1.04, "B2GP-PLYP-D3(BJ)": 1.48}, "agreement": "They agree on its sign, and span 0.44 eV (34% of ωB97M-V's).", "of_which_eV": {"zero-point": -0.25, "spin–orbit": 0.0}}, {"dissociative attachment": "e⁻ + GeH3(NiPr2) → GeH3 + NiPr2⁻", "eV": {"ωB97M-V": 2.18, "PBE0-D3(BJ)": 2.16, "r²SCAN-D4": 1.96, "B2GP-PLYP-D3(BJ)": 2.26}, "agreement": "They agree on its sign, and span 0.30 eV (14% of ωB97M-V's).", "of_which_eV": {"zero-point": -0.29, "spin–orbit": 0.0}}, {"ion pair": "e⁻ + GeH3(NiPr2) → GeH3⁻ + NiPr2⁺ (rearranged) + e⁻", "eV": {"ωB97M-V": 5.88, "PBE0-D3(BJ)": 5.86, "r²SCAN-D4": 5.78, "B2GP-PLYP-D3(BJ)": 6.06}, "agreement": "They agree on its sign, and span 0.28 eV (5% of ωB97M-V's).", "of_which_eV": {"zero-point": -0.16, "spin–orbit": 0.0}}]}], "notes": ["In ωB97M-V the lowest dissociative ionisation here is e⁻ + GeH3(NiPr2) → GeH3 + NiPr2⁺ (rearranged) + 2 e⁻, at 7.51 eV. It's the lowest in the other methods too.", "Of the thresholds given, the lowest whose ion keeps its own bonds is e⁻ + GeH3(NiPr2) → GeH2(NiPr2)⁺ + H + 2 e⁻, at 9.49 eV.", "In ωB97M-V the lowest dissociative attachment here is e⁻ + GeH3(NiPr2) → GeH3⁻ + NiPr2, at 1.28 eV. It's the lowest in the other methods too."]}, "structures": [{"species": "GeH3(NiPr2)", "spin": "singlet", "in_ωB97X-D3(BJ)": {"parts": [{"part": "Ge", "count": 1, "Hirshfeld_charge_e": 0.32}, {"part": "H", "count": 2, "distances_Å": {"Ge–H": 1.537}, "Hirshfeld_charge_e": -0.06}, {"part": "H", "count": 1, "distances_Å": {"Ge–H": 1.549}, "Hirshfeld_charge_e": -0.08}, {"part": "NiPr2", "count": 1, "distances_Å": {"Ge–N": 1.831}, "Hirshfeld_charge_e": -0.1}], "angles_degrees": {"H–Ge–H": [108, 111], "H–Ge–N": [107, 109, 114]}, "zero_point_energy_eV": 5.991, "atoms_Å": "Ge 0.000 0.000 0.000; H -0.139 -1.530 0.038; H -0.216 0.472 -1.459; H 1.408 0.431 0.442; C -1.221 2.450 2.990; C -0.976 2.163 1.505; C -1.784 3.110 0.607; N -1.173 0.744 1.192; C -2.533 0.205 1.317; C -2.540 -1.041 2.206; C -3.200 -0.071 -0.036; H -0.599 1.791 3.614; H -2.275 2.288 3.267; H -0.975 3.497 3.231; H 0.092 2.368 1.316; H -2.868 2.982 0.763; H -1.541 4.163 0.824; H -1.568 2.920 -0.456; H -3.138 0.974 1.825; H -2.115 -0.808 3.194; H -1.934 -1.844 1.758; H -3.564 -1.427 2.344; H -4.244 -0.398 0.096; H -2.674 -0.874 -0.580; H -3.195 0.827 -0.670"}}, {"species": "GeH3(NiPr2)⁺", "spin": "doublet", "⟨S²⟩_in_ωB97M-V": 0.75, "starts_relaxed": {"by the learned potential": 28, "by DFT": 3}, "in_ωB97X-D3(BJ)": {"parts": [{"part": "Ge", "count": 1, "Hirshfeld_charge_e": 0.43, "Hirshfeld_spin": 0.03}, {"part": "H", "count": 3, "distances_Å": {"Ge–H": 1.522}, "Hirshfeld_charge_e": -0.01, "Hirshfeld_spin": 0.02}, {"part": "NiPr2", "count": 1, "distances_Å": {"Ge–N": 1.945}, "Hirshfeld_charge_e": 0.62, "Hirshfeld_spin": 0.95}], "angles_degrees": {"H–Ge–H": [114, 115], "H–Ge–N": [103, 104, 105]}, "zero_point_energy_eV": 5.997, "atoms_Å": "Ge 0.000 0.000 0.000; H 0.360 -1.389 0.509; H -0.536 0.039 -1.426; H 1.043 1.061 0.307; C -1.134 2.915 1.308; C -1.513 1.606 2.009; C -0.547 1.236 3.145; N -1.554 0.492 1.062; C -2.820 -0.216 0.910; C -2.648 -1.651 0.429; C -3.705 0.621 -0.039; H -1.792 3.119 0.451; H -0.089 2.916 0.967; H -1.249 3.737 2.029; H -2.528 1.702 2.424; H 0.488 1.142 2.782; H -0.567 2.039 3.897; H -0.842 0.298 3.637; H -3.290 -0.212 1.909; H -1.999 -2.232 1.100; H -2.250 -1.701 -0.596; H -3.634 -2.138 0.414; H -4.682 0.125 -0.125; H -3.255 0.679 -1.042; H -3.868 1.639 0.342"}}], "run_times": ["ωB97X-D3(BJ) relaxations of a neutral species, with its vibrations, and its single points in four functionals and with spin–orbit coupling, and its ions at that structure, its Hartree–Fock orbitals and its dipole in small fields, in PySCF, 3 runs (21 to 25 atoms): 1,273 to 2,218 s each on 8 vCPUs (AMD EPYC).", "search over the ions' shapes, conformers and spins, with the learned potential OrbMol-v2, 4 runs (4 to 25 atoms): 16 to 314 s each on 4 vCPUs (AMD EPYC).", "ωB97X-D3(BJ) relaxations of a cation, with its vibrations, and its single points in four functionals and with spin–orbit coupling, in PySCF, 3 runs (21 to 25 atoms): 975 to 1,967 s each on 8 vCPUs (AMD EPYC, Intel Xeon).", "ωB97X-D3(BJ) relaxations of an anion, in PySCF (25 atoms): 1,075 s on 8 vCPUs (AMD EPYC).", "search over shapes, conformers and spins, with the learned potential OrbMol-v2 (24 atoms): 89 s on 4 vCPUs (AMD EPYC).", "ωB97X-D3(BJ) relaxations of an anion, with its vibrations, and its single points in four functionals and with spin–orbit coupling, in PySCF, 2 runs (21 to 24 atoms): 511 to 1,353 s each on 8 vCPUs (AMD EPYC).", "ωB97X-D3(BJ) relaxations of a neutral species, with its vibrations, and its single points in four functionals and with spin–orbit coupling, and its ions at that structure, its Hartree–Fock orbitals and its dipole in small fields, in PySCF, 2 runs (1 to 4 atoms): 6 to 92 s each on 4 vCPUs (AMD EPYC).", "ωB97X-D3(BJ) relaxations of a cation, with its vibrations, and its single points in four functionals and with spin–orbit coupling, in PySCF, 2 runs (1 to 4 atoms): 4 to 41 s each on 4 vCPUs (AMD EPYC).", "ωB97X-D3(BJ) relaxations of an anion, with its vibrations, and its single points in four functionals and with spin–orbit coupling, in PySCF, 2 runs (1 to 4 atoms): 4 to 52 s each on 4 vCPUs (AMD EPYC)."]}